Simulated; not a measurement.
{"formula": "Pb(OH)I", "space_group": "Pnma", "property": "quasiparticle band gap", "method": {"name": "G₀W₀ from r²SCAN, without phonons or spin–orbit coupling, but for the values that name the coupling", "program": "dft", "known_error": "In our tests on nine simple compounds of Tl, Pb or Bi, G₀W₀ from r²SCAN was 0.3 eV too wide on average with spin–orbit coupling."}, "notes": ["For the gap with spin–orbit coupling, each band edge is moved as the coupling moves it in r²SCAN.", "Excitons absorb light below this gap: by some tens of meV in a covalent semiconductor, by up to several tenths of an eV in an oxide, and by 1 to 4 eV where molecular ions or separate groups, such as NO₂⁻ or VO₄³⁻, hold them.", "The DFT code gives the quasiparticle levels, and our own scripts extrapolate them in plane waves and k-points and interpolate them onto a denser mesh of k-points.", "Coordinates of k are in the reciprocal axes of the conventional cell."], "values": {"band_gap_eV": 4.37, "gap_type": "indirect", "valence_top_at": "Γ", "conduction_bottom_at": "near k = (0.31, 0, 0)", "least_direct_gap_eV": 4.43, "least_direct_gap_at": "near k = (0.25, 0, 0)", "numerical_error_eV": 0.06, "quasiparticle_weight_at_valence_top": 0.78, "quasiparticle_weight_at_conduction_bottom": 0.81, "gap_between_the_same_states_in_r²SCAN_eV": 3.24, "gap_between_the_same_states_with_bare_exchange_eV": 9.5, "band_gap_with_spin_orbit_eV": 3.8, "conduction_bottom_with_spin_orbit_at": "near k = (0.29, 0.29, 0)", "least_direct_gap_with_spin_orbit_eV": 3.87}, "structure": {"cell": {"a": 7.915, "b": 4.233, "c": 10.557}, "sites": [["Pb", "4c", 0.1803, 0.25, 0.0794], ["O", "4c", 0.3858, 0.25, 0.4656], ["H", "4c", 0.3146, 0.25, 0.3911], ["I", "4c", 0.4483, 0.25, 0.8189]], "relaxed_in": "r²SCAN", "starting_structure": "a measured one from the Crystallography Open Database"}, "ground_state": {"method": "r²SCAN", "program": "dft", "energy_above_hull_meV_per_atom": 0, "band_gap_eV": 3.24, "band_gap_with_spin_orbit_eV": 2.63, "magnetic_order": "none"}, "notes_on_the_results": {"notes": ["At their nearest, the two edges' k-points lie 0.25 Å⁻¹ apart.", "On 20 k-points, with the screening and the empty bands cut off at 100 eV, G₀W₀'s gap is an unconverged 4.23 eV. Extrapolating the mesh, from 8 and 20 points, changes that by +0.02 eV. Extrapolating the basis, by runs with harder PAW files and cutoffs of up to 260 eV on a coarser mesh, and by a remainder that is fitted to higher cutoffs in small cells, changes it by +0.11 eV. An edge lies between the mesh's points, where the correction is interpolated. The numerical error is about ±0.06 eV, mostly from the basis."]}, "run_times": {"this_property": ["G₀W₀@r²SCAN quasiparticle energies with their ground state, 4 runs (16 atoms): from 15 s (2 k-points, 879 bands, 100 eV screening cutoff) to 56 s (2 k-points, 1,794 bands, 165 eV screening cutoff) on 4 vCPUs (AMD EPYC), summing to 2.5 min.", "G₀W₀@r²SCAN quasiparticle energies with their ground state, 2 runs (16 atoms): 31 s (20 k-points, 879 bands, 100 eV screening cutoff) and 48 s (2 k-points, 3,459 bands, 260 eV screening cutoff) on 16 vCPUs (AMD EPYC).", "r²SCAN single point with band energies, 2 runs (16 atoms, 36 k-points): 7 s (bands at 8 k-points) and 14 s (bands at 2 k-points) on 4 vCPUs.", "r²SCAN+SOC single point with band energies (16 atoms, 36 k-points, with a search for the band edges over many further k-points): 3 s on one H100 GPU.", "Together these used 32 vCPU-minutes and 3 s of an H100."]}}